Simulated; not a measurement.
{"formula": "Sm2Ti2O5S2", "space_group": "I4/mmm", "property": "the gap in a hybrid whose share of exact exchange follows the crystal's screening", "method": {"name": "a dielectric-dependent hybrid, starting from the crystal as relaxed in r²SCAN", "program": "dft", "run_in": "DD-r²SCANH", "in_general": "DD-r²SCANH is r²SCAN with a share 1/ε∞ of exact exchange at every range. Elements beyond Ni bring spin–orbit coupling, except beside some lanthanides. Zero-point motion, narrowing wide gaps by up to 1 eV, is omitted. Allowing for both, over 39 solids (Riemelmoser et al., 2026, Nat. Commun. 17, 8323) its mean error was 0.1 eV for gaps under 4.5 eV and 0.4 above. HSE06 rivals it only below 2 eV. The DFT code gives the permittivity and the levels, and our own scripts find the band edges among them.", "caveats": ["This hybrid has no fitted number, but its authors chose r²SCAN as its base by agreement with measured band gaps, and this crystal may have been among those compared.", "Our PAW files hold the 4f electrons of Sm in the core, as those of a trivalent ion, so its 4f moments and levels are left out unless a method treats that shell by name."]}, "notes": ["The DFT code calculated the crystal as relaxed in r²SCAN, with no atom moved, in the dielectric-dependent hybrid DD-r²SCANH, which here is r²SCAN with 16.1% exact exchange at every range.", "The 4f electrons of Sm are held in the core, so this is the gap between the other bands, and any 4f level inside it is missed. The hybrid's stated error wasn't measured on such crystals.", "The DFT code can't include spin–orbit coupling with that core."], "values": {"band_gap_by_DD-r²SCANH_in_eV": 2.27, "excess_of_the_least_direct_gap_over_the_band_gap_by_DD-r²SCANH_in_eV": 0, "electronic_permittivity_by_r²SCAN": 6.2}, "structure": {"cell": {"a": 3.816, "c": 23.136}, "sites": [["Sm", "4e", 0, 0, 0.3344], ["Ti", "4e", 0, 0, 0.0776], ["O", "2a", 0, 0, 0], ["O", "8g", 0, 0.5, 0.0972], ["S", "4e", 0, 0, 0.2038]], "relaxed_in": "r²SCAN", "starting_structure": "a measured one from the Crystallography Open Database"}, "notes_on_the_results": {"notes": ["That share is the inverse of the electronic permittivity, which by perturbation theory in r²SCAN is 6.20, the mean of the principal values 6.18, 6.18 and 6.22.", "Band gap in DD-r²SCANH, without spin–orbit coupling: 2.27 eV, direct, at Γ."]}, "run_times": {"this_calculation": ["r²SCAN DFPT permittivity and Born charges with their ground state (11 atoms, 128 k-points, 512-point k-mesh for the field's response in a reduced basis, 1,536-point k-mesh for the sum of the electric susceptibility): 4.6 min on 16 vCPUs (Intel Xeon).", "r²SCAN-based global hybrid single point with band energies (11 atoms, 147 k-points, bands at 1 k-point): 58 s on 16 vCPUs (AMD EPYC).", "Together these used 89 vCPU-minutes."]}}